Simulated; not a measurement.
{"formula": "CeHf3O8", "space_group": "P1", "property": "point defect", "of": {"defect": "Gd on Ce's site"}, "method": {"name": "r²SCAN supercell at one k-point, searched from several starting structures in PBEsol, relaxed in VASP, given its energies by single points in our DFT code, corrected for its size, and set against HSE06's band edges, with the 4f electrons of Gd held in the core, as many as Gd³⁺ has, but only in VASP", "program": "VASP 6.6.1 for the supercells' structures, with our DFT code for their energies, our DFT code for the band edges and the permittivity, and pydefect 0.10.1 for the correction", "known_error": "This sort of defect wasn't checked systematically, but donors' levels deeper than 0.1 eV were 0.4 eV from measured ones on average, and anion vacancies' 0.6 eV; any level at which the 4f shell of Gd gains or loses an electron is missing, and so is any charge that needs one, and localised holes were up to 0.8 eV too deep; formation energies were 0.5 eV off for Schottky and Frenkel pairs, nearly all in halides, and a like calculation of neutral oxygen vacancies was 0.8 eV off. All those tests but the oxygen vacancies' had VASP's energies for the supercells, and not our DFT code's. The cells weren't relaxed again in our DFT code, which would usually change the energies only slightly. A capture's relaxation and emission peak are more sensitive to that."}, "notes": ["Charges from +1 to −1 were calculated, in a supercell of 96 atoms whose images lie 10.6 Å apart. There, at one mean-value k-point, away from Γ, VASP relaxed eight defect structures with PBEsol, and then, with r²SCAN, the best at each charge that the defect held. A relaxation stops, often at its first step in the second functional, once it is predicted to gain under 4 meV more in the first or 8 meV in the second, and that gain is counted. One that runs out of steps may have up to 50 meV left. The size correction (after Kumagai and Oba) uses a static permittivity of 25 to 32 by axis.", "The remaining notes are on the crystal's structure and ground state.", "The gap in r²SCAN is typically 20 to 30% too narrow, by our tests.", "With spin–orbit coupling a gap in r²SCAN is usually too narrow, so it needn't be nearer the real one than the gap without."], "caution": "Some of these results are doubtful; see the notes after them.", "values": {"host_band_gap_eV": 3.66, "stable_charges": [1, 0, -1], "transition_levels": [{"charges": "+1/0", "above_valence_band_eV": null, "below_conduction_band_eV": null}, {"charges": "0/-1", "above_valence_band_eV": 0.86, "below_conduction_band_eV": 2.8, "kind": "hole localised at the defect"}], "formation_energy_with_fermi_level_at_valence_band_top_eV": {"+1": null, "0": 1.1, "-1": 1.96}, "formation_energy_with_fermi_level_in_mid_gap_eV": 0.13, "growth_for_these_energies": {"favours_the_defect": "most", "chemical_potentials_from_elements_at_0_K_eV": {"Gd": -7.84, "Ce": -8.95}, "in_equilibrium_with": ["the phases into which the crystal would decompose, in its place", "O₂ gas at 1000 K and 1 bar", "solid HfO₂ from the Materials Project", "solid Gd₂Hf₂O₇ from the Materials Project"]}, "unpaired_electrons_outside_4f_shells": {"+1": null, "0": 1, "-1": 0}, "capture_of_a_carrier": {"charge_before": 0, "captures": "electron", "zero_phonon_line_eV": 2.8, "relaxation_energy_eV": 0.95, "mean_phonon_energy_meV": 45, "huang_rhys_factor": 21.1, "classical_barrier_to_nonradiative_capture_eV": 0.9, "emission_peak_if_radiative_eV": 1.85, "emission_width_at_300_K_eV": 0.58}}, "structure": {"cell": {"a": 5.154, "b": 5.175, "c": 5.311, "alpha": 91.42, "beta": 90.39, "gamma": 91.58}, "sites": [["Ce", "1a", 0, 0, 0], ["Hf", "1a", 0.0246, 0.5139, 0.4563], ["Hf", "1a", 0.4815, 0.5132, 0.9538], ["Hf", "1a", 0.4838, 0.0194, 0.513], ["O", "1a", 0.2192, 0.2694, 0.705], ["O", "1a", 0.244, 0.7559, 0.74], ["O", "1a", 0.2951, 0.7592, 0.2535], ["O", "1a", 0.2996, 0.2706, 0.2233], ["O", "1a", 0.6626, 0.1782, 0.8456], ["O", "1a", 0.7218, 0.6904, 0.6495], ["O", "1a", 0.8116, 0.6293, 0.1434], ["O", "1a", 0.8166, 0.1615, 0.365]], "relaxed_in": "r²SCAN", "starting_structure": "an ordered model of a disordered alloy, made by putting other elements into a structure from the Materials Project or the Crystallography Open Database and relaxing it with the learned potential PET-OMat"}, "ground_state": {"method": "r²SCAN", "program": "our DFT code", "energy_above_hull_meV_per_atom": 56, "magnetic_order": "none"}, "notes_on_the_results": {"notes": ["Aligned by the mean electrostatic potential, HSE06's valence-band top lies 0.66 eV below r²SCAN's, and its conduction-band bottom 0.85 eV above r²SCAN's, whose gap is 2.15 eV with the supercell's settings. These values leave out spin–orbit coupling, which narrows the ground state's gap by 0.12 eV. Unless it is said below, a deep level stays put while those edges move, so its depth changes by that edge's shift.", "The formation energies and levels are from single points in our DFT code with r²SCAN, at the same k-point, on the structures that VASP relaxed: the perfect cell's and the defect's at charges of +1, 0 and −1. The elements' energies are our DFT code's too, as the chemical potentials are. The structures, the spins, the orbitals that decide which states count, the trapped hole's binding and the relaxation that follows a capture are VASP's. So are r²SCAN's own gap and band edges above, and the energy by which the perfect crystal traps a carrier, which therefore compares only roughly with the energies here. In our DFT code, Gd's seven 4f electrons are in the valence, with their spins parallel to any others.", "The level (+1/0) isn't settled, since if the localised hole comes out too deep, it comes out too near the valence band. At the level (0/−1) the hole is localised on a single O (one with 1 Gd and 3 Hf neighbours). Its energy is taken from the orbital that it empties, in the distorted cell with that orbital filled, since r²SCAN would spread it out, and moves with the valence-band top from r²SCAN to HSE06.", "At a charge of −1, it has 7 O at 2.21 to 2.43 Å, where Ce had 7 O at 2.16 to 2.42 Å. At a charge of +1, it has 7 O at 2.25 to 2.40 Å, where Ce had 7 O at 2.16 to 2.42 Å, and lies 0.3 Å off the site, and one O atom has moved 1.3 Å off its site. At a charge of 0 the defect has the localised hole. 66% of its orbital is on one O, with 15% in all on two more O nearby. The first O's 3 bonds to Hf, of 2.08 to 2.24 Å, lengthen by between 0.09 and 0.17 Å, and its bond to Gd, of 2.87 Å, lengthens by 0.12 Å.", "These energies put the crystal 56 meV per atom above its competing phases of other formulas, so it is taken as level with them, which narrows the chemical potentials' range or fixes them.", "At a charge of 0 the defect can capture an electron from the conduction-band bottom, which frees 2.80 eV. The atoms then move, by 3.3 amu^½ Å in mass-weighted distance, and give 0.95 eV to phonons, so the emission peaks at 1.85 eV. Of that relaxation, 0.28 eV is the correction for the cell's size, mostly for the ions' polarisation beyond it. The motion and its forces are only those within the cell. By the forces that set off that motion, the phonons' mean energy is 45 meV, and so the Huang–Rhys factor is 21. That makes the band 0.49 eV wide at half its height in the cold, and 0.58 eV at 300 K. The two states' parabolas cross 0.90 eV up, which is the classical barrier to capture without light. Any error in HSE06's gap passes into these energies. Stiff modes rule the phonons' mean energy, so the Huang–Rhys factor is a lower bound. This isn't the light of a transition within Gd's own d or f shells, which wasn't calculated. The electron is taken from its band's edge, though by this method it first traps itself in this crystal, by 0.61 eV, which would lower the zero-phonon line by as much. In our tests in GaN, this method's emission peaks were 0.15 to 0.9 eV too low.", "In VASP the 4f electrons of Gd are held in the core, so any band edge, level or trapping that they would bring is left out. Much of the conduction-band bottom lies on Ce, whose 4f levels r²SCAN misplaces, so the defect's levels are less sure than usual.", "By this method a hole also traps itself in the perfect crystal, by 0.57 eV, so no more than the rest of its depth binds it to the defect.", "O₂ is taken as no richer than at 1000 K and 1 bar, and all else is at 0 K. With the Fermi level less than 1.70 eV below the conduction-band bottom its energy is below zero, so it would form until it had pushed the Fermi level back. No growth is in equilibrium with so unstable a crystal. Its own atoms' chemical potentials are on average 0.06 eV higher than those that are used, and one element's may be several times that, which would shift the formation energies, but not the levels.", "The charge 0 is stable by only 0.08 eV, which is within this method's error, so it may not be stable at all. This Gd has no valence electron left to give once the defect's charge is −1, so at +1 the further holes are on the host's atoms, some of which may have formed a new bond. Only the nearest neighbours are listed, so longer bonds may be left out. HSE06 often makes so wide a gap too narrow, by a few tenths of an eV or, in the widest, by over 2 eV, so levels may lie further from one edge or both than is given, and one just inside the true gap may be missed. The edges' error also passes into the formation energies of charged states, and of those with a shallow or localised carrier.", "With two or more holes, this defect may have a lower structure than the search found, since two O atoms can then bond, and not every pair was tried. So the values that this is likeliest to change aren't given, and the others are for the structures that were found."]}, "run_times": {"this_property": ["Our DFT code, r²SCAN single point, 5 runs: from 21 s (12 atoms, 72 k-points) to 14 min (96 atoms, 1 k-point, spin-polarised, charged cell) on 4 vCPUs, summing to 30 min.", "Our DFT code, HSE06 single point with band energies (12 atoms, 72 k-points, bands at 3 k-points): 1.7 min on 16 vCPUs (AMD EPYC).", "Our DFT code, r²SCAN single point with band energies (12 atoms, 128 k-points, bands at 4 k-points): 43 s on 4 vCPUs (AMD EPYC).", "Our DFT code, r²SCAN DFPT Γ-point phonons, permittivity and Born charges with their ground state (12 atoms, 108 k-points, 144-point k-mesh for the field's response in a reduced basis): 17 min on 16 vCPUs (AMD EPYC).", "pydefect, finite-size charge corrections, 17 runs: 2 to 4 s each on 4 vCPUs, summing to 43 s.", "Its runs, timed or not, include those on the perfect crystal, and any on an element, but not those behind its hull of competing phases."]}}